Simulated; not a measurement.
{"capacitor": "A film of polar (Pca2₁) ZrO₂ (001), 8 cation planes thick, at the polar bulk's lattice, between Ti-ended TiN(111) electrodes, with 1/2 N added for each outermost cation at the top face", "model": "It's a periodic stack at 0 K, which starts as one domain with abrupt, coherent interfaces, though the search may move their outermost anions. One slab of the electrode joins the film's top to the next image's bottom, which shorts the capacitor. The cell's area is 80.0 Å², each plane has 6 of the film's cations, and the electrodes are strained onto it. Unless a change is named, the film starts stoichiometric, with each face ending in half of a plane of O, one for each outermost cation. Polarisation is counted from the cubic fluorite's, with every O kept between its two planes of cations.", "method": "Plane-wave PAW DFT in VASP 6.6.1 at 520 eV, with 2 irreducible k-points, Gaussian smearing of 0.15 eV and no spin. For each face the learned potential PET-MAD proposed structures, from a basin-hopping search of the registry and the outermost atoms' places, at one orientation of the electrode. Where it found several low ones, they were ranked by three DFT steps each, in a film of 6 cation planes whose middle was held as in the bulk. The whole stack's atoms and its third cell vector were then relaxed in r²SCAN+rVV10, with PET-MAD proposing the steps. Every other method is a single point on that structure. A barrier is the distance from the Fermi level to the film's band edge, extrapolated to its outermost cations along the straight line of the electrostatic potential at its middle's atoms, whose slope is the field. In a polar (001) fluorite that line is fitted with a tail from each face, which falls to 31% a plane, so its field is the one that the middle would have without the faces' distortions. r²SCAN+rVV10's edges are those of a crystal that repeats the film's middle, on a Γ-centred mesh and without spin–orbit coupling. Each other method's edges are those, moved by its difference from r²SCAN+rVV10 in the bulk. r²SCAN+rVV10, PBEsol, LDA and RPBE, whose gaps are too small, are each self-consistent in the whole stack, as is TASK, whose gap is wider. The values with HSE06's edges keep r²SCAN+rVV10's potential and Fermi level in the stack. The polarisation is the Berry phase of the crystal that repeats the middle, and the displacement field adds the electrons' response to the film's field, by PBEsol's optical permittivity. A layer's offset is null where it lacks a fifth or more of the bulk's anions. A contact is a pair within 1.2 times the sum of its covalent radii, and isn't a bond where anions lie between two metals.", "known_errors": "These ideal interfaces miss our marks against measured ones, which are rough, oxidised and full of defects. Our 52 barriers with HSE06's edges are a mean of 0.6 eV (28%) off, counting three that we couldn't calculate as wholly wrong, and their changes between electrodes 0.47 eV (94%), with 71% of signs right. In GaN the Fermi level always came out too near the valence band, by up to 1.2 eV. In our own tests, HSE06 in the whole stack differed from its edges alone by a mean of 0.15 eV, and by up to 0.7 (25%). An electrode twice as thick moved two stacks' barriers by up to 0.07 eV (3%), and Quantum ESPRESSO matched VASP's PBEsol barriers to a mean of 0.01 eV (under 1%). The barriers' changes on switching also miss our mark. Eight are a mean of 0.7 eV (130%) from measured ones, which is worse than guessing no change. SrRuO₃'s screening length on BaTiO₃ is 2.1 and 3.4 times two measured ones. An electrode twice as thick moved two stacks' changes by 0.05 eV (14 and 10%). The four built-in voltages that we checked against measurements were a mean of 1.3 V (about 190%) off, and two had the wrong sign. These energies have no measured values to be checked against. Faces of nearly the same energy can have very different barriers, and the search can miss a lower one. Between HfO₂, Hf₀.₅Zr₀.₅O₂ and ZrO₂ on one electrode, beyond the usual shift between those films, 30% of the barriers differed by over 0.25 eV (14% of their mean), and the worst by 2.5 eV, which can reverse the change on switching. So such a difference may come from the face that was found, and not from the film or electrode.", "numerical_checks": {"polarised_upwards": "The relaxation took 15 DFT points, and left a largest force of 0.055 eV/Å. With the faces' tails fitted, r²SCAN+rVV10's voltage across the film, as the top's barrier less the bottom's, is -0.41 V, where a plain line gives -0.22. A single point with spin ended with moments of up to 0.32 µB, on Ti, and an energy 0.122 eV a cell lower. A finer k-mesh moves PBEsol's barriers by up to 0.007 eV (0.2% of its gap), and the voltage across the film from -0.366 to -0.359 V (by 2%). Spin moves r²SCAN+rVV10's barriers by up to 0.032 eV (0.7% of its gap), and the voltage across the film from -0.407 to -0.372 V (by 9%).", "polarised_downwards": "The relaxation took 10 DFT points, and left a largest force of 0.026 eV/Å. With the faces' tails fitted, r²SCAN+rVV10's voltage across the film, as the top's barrier less the bottom's, is 0.67 V, where a plain line gives 0.74. A single point with spin kept some moments, but changed the energy by under 0.005 eV a cell, which is too little to tell whether the stack is magnetic. A finer k-mesh moves PBEsol's barriers by up to 0.007 eV (0.2% of its gap), and the voltage across the film from 0.550 to 0.542 V (by 1%)."}, "doubts": ["Some of these results are doubtful; see the notes after them."], "the_film's_bulk": {"lattice": "stress-free", "atoms_in_its_cell": 12, "that_cell's_r²SCAN+rVV10_edges_A": [5.269, 5.059, 5.081], "angles_deg": [90.0, 90.0, 90.0], "gaps_eV": {"r²SCAN+rVV10": 4.39, "PBEsol": 3.83, "LDA": 3.79, "RPBE": 3.93, "TASK": 5.1, "HSE06": 5.53}, "the_polar_phase's_r²SCAN+rVV10_polarisation_across_the_film_uC_per_cm2": 54.3, "its_PBEsol_optical_permittivity": 5.43}, "the_electrodes": {"crystal": "rock-salt TiN", "face": "Ti-ended TiN(111)", "r²SCAN+rVV10_bulk_a_b_c_A": [4.222, 4.222, 4.222], "principal_strains_to_fit_the_film_percent": [1.9, 1.7], "atomic_planes": 7, "atoms_in_its_first_plane": {"Ti": 10}}, "on_switching": {"about": "Each polarity has its own lowest interfaces, so these include any change in their bonding or registry, which a real electrode may not follow. The effective screening length is ε₀ times the barrier's change over the displacement field's, and is negative where that bonding outweighs the imperfect screening.", "the_bottom_electrode": {"electron_barrier_with_the_polarisation_pointing_away_less_towards_it_eV": {"r²SCAN+rVV10": 0.67, "PBEsol": 0.54, "LDA": 0.52, "RPBE": 0.59, "TASK": 0.89, "the_methods_agree_in_sign": "yes", "PBEsol_on_a_finer_k-mesh": 0.53, "r²SCAN+rVV10_with_spin": 0.63}, "r²SCAN+rVV10_effective_screening_length_A": 0.065}, "the_top_electrode": {"electron_barrier_with_the_polarisation_pointing_away_less_towards_it_eV": {"r²SCAN+rVV10": 0.41, "PBEsol": 0.38, "LDA": 0.38, "RPBE": 0.38, "TASK": 0.47, "the_methods_agree_in_sign": "yes", "PBEsol_on_a_finer_k-mesh": 0.37, "r²SCAN+rVV10_with_spin": 0.41}, "r²SCAN+rVV10_effective_screening_length_A": 0.04}, "built-in_voltage_as_the_top's_electron_barrier_less_the_bottom's_interpolated_to_no_displacement_field_V": {"r²SCAN+rVV10": 0.16, "PBEsol": 0.11, "LDA": 0.11, "RPBE": 0.14, "TASK": 0.28, "the_methods_agree_in_sign": "yes"}, "mean_of_the_two_electron_barriers_upwards_less_downwards_eV": {"r²SCAN+rVV10": 0.13, "PBEsol": 0.08, "LDA": 0.07, "RPBE": 0.1, "TASK": 0.21, "the_methods_agree_in_sign": "yes"}, "energy_polarised_upwards_less_downwards_J_per_m2": {"r²SCAN+rVV10": -0.21, "PBEsol": -0.25, "LDA": -0.25, "RPBE": -0.22, "the_methods_agree_in_sign": "yes", "PBEsol_on_a_finer_k-mesh": -0.25, "r²SCAN+rVV10_with_spin": -0.23}, "r²SCAN+rVV10_voltage_on_the_top_electrode_that_would_make_both_equally_stable_to_first_order_V": 0.23}, "what_the_change_does": {"about": "These are against the same capacitor with no change. The changed face was searched afresh, so they include any change in its reconstruction or registry, which can outweigh a small change's own effect. The N comes from N₂ at 0 K, with no zero-point energy or correction of the molecule's binding.", "without_the_change": "It stays polar, with 85% of the bulk's polarisation across its middle.", "polarised_upwards": {"outcome": "It stays polar, with 90% of the bulk's polarisation across its middle.", "shift_of_the_top's_electron_barrier_eV": {"r²SCAN+rVV10": 0.26, "PBEsol": 0.16, "LDA": 0.14, "RPBE": 0.21, "TASK": 0.47, "the_methods_agree_in_sign": "yes"}, "energy_of_the_change_eV_for_each_atom_added": {"r²SCAN+rVV10": -4.14, "PBEsol": -3.84, "LDA": -4.22, "RPBE": -3.24, "the_methods_agree_in_sign": "yes", "PBEsol_on_a_finer_k-mesh": -3.84, "r²SCAN+rVV10_with_spin": -4.15}}, "polarised_downwards": {"outcome": "It stays polar, with 83% of the bulk's polarisation across its middle.", "shift_of_the_top's_electron_barrier_eV": {"r²SCAN+rVV10": 0.09, "PBEsol": 0.1, "LDA": 0.1, "RPBE": 0.1, "TASK": 0.13, "the_methods_agree_in_sign": "yes"}, "energy_of_the_change_eV_for_each_atom_added": {"r²SCAN+rVV10": -3.79, "PBEsol": -3.44, "LDA": -3.81, "RPBE": -2.87, "the_methods_agree_in_sign": "yes", "PBEsol_on_a_finer_k-mesh": -3.43, "r²SCAN+rVV10_with_spin": -3.76}}}, "polarised_upwards": {"outcome": "It stays polar, with 90% of the bulk's polarisation across its middle.", "between_the_outermost_cation_planes_A": 17.56, "barriers_at_the_bottom_and_top_eV": {"HSE06's edges on r²SCAN+rVV10's line-up": {"for_electrons": [1.33, 0.92], "for_holes": [4.23, 4.63]}, "r²SCAN+rVV10": {"for_electrons": [0.92, 0.51], "for_holes": [3.5, 3.91]}, "PBEsol": {"for_electrons": [0.79, 0.42], "for_holes": [3.07, 3.43]}, "LDA": {"for_electrons": [0.76, 0.4], "for_holes": [3.05, 3.41]}, "RPBE": {"for_electrons": [0.81, 0.44], "for_holes": [3.14, 3.51]}, "TASK": {"for_electrons": [1.09, 0.66], "for_holes": [4.04, 4.47]}, "PBEsol_on_a_finer_k-mesh": {"for_electrons": [0.79, 0.43], "for_holes": [3.07, 3.43]}, "r²SCAN+rVV10_with_spin": {"for_electrons": [0.89, 0.52], "for_holes": [3.53, 3.9]}}, "upward_field_in_the_film_MV_per_cm": {"r²SCAN+rVV10": -2.3, "PBEsol": -2.1, "LDA": -2.1, "RPBE": -2.1, "TASK": -2.5}, "r²SCAN+rVV10_in_the_middle": {"upward_polarisation_of_its_structure_at_no_field_uC_per_cm2": 48.8, "upward_displacement_field_uC_per_cm2": 47.7, "strain_across_the_film_percent": 0.2}, "r²SCAN+rVV10_cation_planes_from_the_bottom": {"height_A": [0.0, 2.49, 5.05, 7.59, 10.14, 12.69, 15.22, 17.56], "cations'_offset_above_their_layer's_anions_A": [null, 0.24, 0.26, 0.26, 0.26, 0.26, 0.18, null], "that_offset_in_the_bulk_A": [0.29, 0.29, 0.29, 0.29, 0.29, 0.29, 0.29, 0.29], "states_at_the_Fermi_level_per_eV_and_cation": [0.25, 0.018, 0.0023, 0.00036, 0.00078, 0.011, 0.049, 0.18], "nearest_phase_of_each_pair_of_neighbouring_layers": ["polar upwards", "polar upwards", "polar upwards", "polar upwards", "polar upwards", "polar upwards", "polar upwards, but distorted"], "cations'_mean_Bader_charge_e": [2.21, 2.67, 2.68, 2.68, 2.68, 2.65, 2.55, 2.36]}, "r²SCAN+rVV10_interfaces": {"bottom": {"outermost_cations_to_the_electrode's_first_plane_A": 2.78, "that_plane's_buckling_A": 0.18, "outermost_non-metals'_heights_beyond_those_cations_A": {"O": [1.45, 1.49, 1.53, 1.55, 1.64, 1.65]}, "contacts_from_the_film_to_the_electrode": [{"pair": "O–Ti", "per_nm2": 22.5, "shortest_and_mean_A": [2.08, 2.15]}, {"pair": "Zr–Ti", "per_nm2": 25.0, "shortest_and_mean_A": [2.9, 3.43]}], "Bader_charge_of_the_electrode's_nearer_half_e_per_nm2": 5.95, "outermost_non-metals'_mean_Bader_charges_e": {"O": -1.41}, "search": "PET-MAD relaxed 192 structures, and DFT tried 4. In J/m² over the chosen one they had 0.03, 0.00, 0.02, 0.06 in r²SCAN+rVV10, roughly, and -0.03, 0.00, 0.00, 0.08 on PET-MAD."}, "top": {"outermost_cations_to_the_electrode's_first_plane_A": 2.69, "that_plane's_buckling_A": 0.24, "outermost_non-metals'_heights_beyond_those_cations_A": {"N": [1.32, 1.33, 1.36], "O": [1.37, 1.47, 1.51, 1.55, 1.58, 1.58]}, "contacts_from_the_film_to_the_electrode": [{"pair": "O–Ti", "per_nm2": 22.5, "shortest_and_mean_A": [2.06, 2.15]}, {"pair": "N–Ti", "per_nm2": 11.3, "shortest_and_mean_A": [2.08, 2.15]}, {"pair": "Zr–Ti", "per_nm2": 22.5, "shortest_and_mean_A": [2.87, 3.28]}], "the_film_is_reconstructed_here": "Its atoms under the outermost cations lie up to 0.9 Å from the bulk's sites.", "Bader_charge_of_the_electrode's_nearer_half_e_per_nm2": 9.53, "outermost_non-metals'_mean_Bader_charges_e": {"N": -1.84, "O": -1.38}, "search": "PET-MAD relaxed 192 structures, and DFT tried 2. In J/m² over the chosen one they had 0.00, 0.12 in r²SCAN+rVV10, roughly, and 0.00, 0.23 on PET-MAD."}}, "r²SCAN+rVV10_structure": {"formula": "O96Zr48N33Ti40", "cell_A": [[5.269, 0.0, 0.0], [0.0, 15.177, 0.0], [-1.462, -0.296, 30.109]], "only_these_atoms_are_printed": "those from 0.7 Å inside the outermost cations' planes to 3.7 Å outside", "atoms_x_y_z_A": "Ti 0.67 4.49 -2.88; Ti 3.34 3.01 -2.87; Ti 3.23 6.02 -2.82; Ti 0.58 1.53 -2.78; Ti 0.59 7.51 -2.77; Ti 0.69 10.53 -2.77; Ti 3.31 12.15 -2.77; Ti 3.21 9.04 -2.76; Ti 3.32 0.00 -2.72; Ti 0.66 13.64 -2.70; O 1.54 3.07 -1.65; O 4.19 4.51 -1.64; O 4.02 7.49 -1.55; O 1.46 6.00 -1.53; O 4.12 1.60 -1.49; O 1.42 8.92 -1.45; Zr 5.16 15.14 -0.04; Zr 2.52 7.62 -0.03; Zr 5.22 10.12 0.00; Zr 2.63 2.48 0.01; Zr 2.53 12.68 0.02; Zr 5.27 5.07 0.03; Zr 4.94 7.46 17.42; Zr 5.02 12.57 17.54; Zr 0.13 2.64 17.56; Zr 2.42 0.35 17.56; Zr 2.57 4.81 17.56; Zr 2.58 10.27 17.69; N 0.91 4.23 18.87; N 0.88 1.05 18.88; N 3.56 11.78 18.92; O 3.63 6.00 18.93; O 3.57 8.82 19.03; O 0.99 10.35 19.07; O 3.53 14.72 19.11; O 0.86 7.33 19.13; O 0.87 13.26 19.14; Ti 1.84 2.68 20.09; Ti 4.56 4.25 20.18; Ti 4.54 1.09 20.20; Ti 1.74 5.72 20.22; Ti 4.45 10.34 20.26; Ti 1.73 14.86 20.27; Ti 1.91 11.81 20.28; Ti 4.36 13.26 20.30; Ti 1.80 8.76 20.32; Ti 4.39 7.30 20.33"}}, "polarised_downwards": {"outcome": "It stays polar, with 83% of the bulk's polarisation across its middle.", "between_the_outermost_cation_planes_A": 17.61, "barriers_at_the_bottom_and_top_eV": {"HSE06's edges on r²SCAN+rVV10's line-up": {"for_electrons": [0.66, 1.34], "for_holes": [4.9, 4.23]}, "r²SCAN+rVV10": {"for_electrons": [0.26, 0.93], "for_holes": [4.17, 3.5]}, "PBEsol": {"for_electrons": [0.25, 0.8], "for_holes": [3.61, 3.06]}, "LDA": {"for_electrons": [0.25, 0.78], "for_holes": [3.58, 3.04]}, "RPBE": {"for_electrons": [0.22, 0.82], "for_holes": [3.74, 3.14]}, "TASK": {"for_electrons": [0.2, 1.12], "for_holes": [4.94, 4.01]}, "PBEsol_on_a_finer_k-mesh": {"for_electrons": [0.25, 0.79], "for_holes": [3.61, 3.07]}}, "upward_field_in_the_film_MV_per_cm": {"r²SCAN+rVV10": 3.8, "PBEsol": 3.1, "LDA": 3.1, "RPBE": 3.4, "TASK": 5.3}, "r²SCAN+rVV10_in_the_middle": {"upward_polarisation_of_its_structure_at_no_field_uC_per_cm2": -44.9, "upward_displacement_field_uC_per_cm2": -43.1, "strain_across_the_film_percent": 0.2}, "r²SCAN+rVV10_cation_planes_from_the_bottom": {"height_A": [0.0, 2.33, 4.9, 7.44, 9.99, 12.53, 15.09, 17.61], "cations'_offset_above_their_layer's_anions_A": [null, -0.23, -0.24, -0.25, -0.25, -0.24, -0.22, null], "that_offset_in_the_bulk_A": [-0.29, -0.29, -0.29, -0.29, -0.29, -0.29, -0.29, -0.29], "states_at_the_Fermi_level_per_eV_and_cation": [0.34, 0.096, 0.042, 0.0037, 0.00073, 0.00072, 0.0059, 0.066], "nearest_phase_of_each_pair_of_neighbouring_layers": ["polar downwards, but distorted", "polar downwards", "polar downwards", "polar downwards", "polar downwards", "polar downwards", "polar downwards"], "cations'_mean_Bader_charge_e": [1.91, 2.64, 2.67, 2.68, 2.68, 2.68, 2.68, 2.51]}, "r²SCAN+rVV10_interfaces": {"bottom": {"outermost_cations_to_the_electrode's_first_plane_A": 2.6, "that_plane's_buckling_A": 0.28, "outermost_non-metals'_heights_beyond_those_cations_A": {"O": [1.27, 1.28, 1.31, 1.35, 1.52, 1.52]}, "contacts_from_the_film_to_the_electrode": [{"pair": "O–Ti", "per_nm2": 22.5, "shortest_and_mean_A": [2.01, 2.15]}, {"pair": "Zr–Ti", "per_nm2": 22.5, "shortest_and_mean_A": [2.74, 3.2]}], "the_film_is_reconstructed_here": "Its atoms under the outermost cations lie up to 0.7 Å from the bulk's sites.", "Bader_charge_of_the_electrode's_nearer_half_e_per_nm2": 5.69, "outermost_non-metals'_mean_Bader_charges_e": {"O": -1.42}, "search": "PET-MAD relaxed 192 structures, and DFT tried 4. In J/m² over the chosen one they had 0.04, 0.00, 0.00, 0.06 in r²SCAN+rVV10, roughly, and -0.00, 0.00, 0.04, 0.44 on PET-MAD."}, "top": {"outermost_cations_to_the_electrode's_first_plane_A": 2.79, "that_plane's_buckling_A": 0.13, "outermost_non-metals'_heights_beyond_those_cations_A": {"N": [1.45, 1.45, 1.54], "O": [1.54, 1.58, 1.58, 1.63, 1.66, 1.68]}, "contacts_from_the_film_to_the_electrode": [{"pair": "N–Ti", "per_nm2": 11.3, "shortest_and_mean_A": [2.03, 2.13]}, {"pair": "O–Ti", "per_nm2": 22.5, "shortest_and_mean_A": [2.07, 2.14]}, {"pair": "Zr–Ti", "per_nm2": 23.8, "shortest_and_mean_A": [2.94, 3.42]}], "Bader_charge_of_the_electrode's_nearer_half_e_per_nm2": 9.87, "outermost_non-metals'_mean_Bader_charges_e": {"N": -1.77, "O": -1.38}, "search": "Of 192 structures relaxed on PET-MAD, no other was distinct and low enough to try in DFT."}}, "r²SCAN+rVV10_structure": {"formula": "O96Zr48N33Ti40", "cell_A": [[5.269, 0.0, 0.0], [0.0, 15.177, 0.0], [-1.309, -3.669, 30.097]], "only_these_atoms_are_printed": "those from 0.7 Å inside the outermost cations' planes to 3.7 Å outside", "atoms_x_y_z_A": "N 2.49 6.07 -3.69; N 2.56 9.08 -3.69; N 5.14 7.57 -3.68; Ti 0.88 12.10 -2.70; Ti 3.52 10.66 -2.70; Ti 3.30 4.49 -2.69; Ti 0.67 3.06 -2.69; Ti 3.38 1.54 -2.60; Ti 3.43 13.65 -2.59; Ti 0.74 6.02 -2.58; Ti 0.81 9.11 -2.57; Ti 0.79 0.00 -2.45; Ti 3.42 7.55 -2.42; O 4.38 12.05 -1.52; O 1.74 10.72 -1.52; O 4.12 3.18 -1.35; O 1.49 4.34 -1.31; O 1.80 13.52 -1.28; O 4.42 9.24 -1.27; Zr 0.35 2.57 -0.02; Zr 2.96 5.12 -0.02; Zr 2.78 15.11 0.00; Zr 0.18 12.93 0.01; Zr 0.14 7.68 0.01; Zr 2.81 9.84 0.02; Zr 2.83 7.62 17.54; Zr 0.03 0.10 17.58; Zr 2.60 12.61 17.58; Zr 0.05 5.14 17.59; Zr 0.19 10.23 17.66; Zr 2.87 2.50 17.72; N 3.88 0.92 19.06; N 1.26 11.54 19.06; O 3.92 9.99 19.14; N 3.91 6.83 19.15; O 1.31 2.39 19.18; O 3.84 3.88 19.19; O 1.12 14.55 19.24; O 3.75 13.01 19.27; O 1.17 5.36 19.29; Ti 2.16 10.03 20.33; Ti 4.67 8.41 20.36; Ti 2.17 0.87 20.36; Ti 4.80 11.52 20.37; Ti 4.77 2.34 20.38; Ti 4.64 14.60 20.42; Ti 2.17 6.86 20.42; Ti 1.99 12.95 20.43; Ti 2.10 3.92 20.46; Ti 4.66 5.46 20.46"}}, "notes_on_the_results": {"doubts": ["With the film polarised downwards, in r²SCAN+rVV10 a band edge at a face is within 0.3 eV of the Fermi level or past it, so carriers may spill into the film and screen it more than they would with the true gap.", "With the film polarised downwards, the bottom face's electron barrier hardly rises from PBEsol to r²SCAN+rVV10, though the gap does, so electrons in the film probably pin it, and its value with HSE06's edges may be too high.", "In the capacitor that it's compared with, in r²SCAN+rVV10 a band edge at a face is within 0.3 eV of the Fermi level or past it, so carriers may spill into the film and screen it more than they would with the true gap.", "In the capacitor that it's compared with, the top face's electron barrier hardly rises from PBEsol to r²SCAN+rVV10, though the gap does, so electrons in the film probably pin it, and its value with HSE06's edges may be too high."]}, "run_times": ["r²SCAN+rVV10 relaxation of the film's bulk crystal in VASP (12 atoms): 608 s on 32 vCPUs (AMD EPYC).", "r²SCAN+rVV10, PBEsol, LDA, RPBE, TASK band edges of the film's bulk crystal in VASP (12 atoms): 92 s on 32 vCPUs (AMD EPYC).", "HSE06 band edges of the film's bulk crystal in VASP (12 atoms): 2,387 s on 32 vCPUs (AMD EPYC).", "r²SCAN+rVV10 Berry phases and PBEsol optical permittivity of the film's bulk crystal in VASP (12 atoms): 736 s on 32 vCPUs (AMD EPYC).", "r²SCAN+rVV10 relaxation of an electrode's bulk crystal in VASP (8 atoms): 752 s on 16 vCPUs (AMD EPYC).", "r²SCAN+rVV10 relaxation and single points of a molecule in VASP (2 atoms): 178 s on 16 vCPUs (AMD EPYC).", "search for an interface's structure with the learned potential PET-MAD, 4 runs (142 to 145 atoms): 776 to 832 s each on 32 vCPUs (AMD EPYC).", "first relaxation of a capacitor with the learned potential PET-MAD, 12 runs (178 to 217 atoms): 14 to 28 s each on 8 vCPUs (AMD EPYC, Intel Xeon).", "r²SCAN+rVV10 relaxation of a capacitor in VASP, with steps from PET-MAD, 13 runs (178 to 217 atoms): 2,758 to 12,395 s each on 32 vCPUs (AMD EPYC, Intel Xeon).", "r²SCAN+rVV10 single point of a capacitor in VASP, with Bader charges by critic2, 3 runs (214 to 217 atoms): 1,841 to 2,128 s each on 32 vCPUs (AMD EPYC, Intel Xeon).", "PBEsol, LDA, RPBE single points of a capacitor in VASP, 3 runs (214 to 217 atoms): 2,632 to 2,967 s each on 32 vCPUs (AMD EPYC).", "PBEsol single point of a capacitor in VASP, 3 runs (214 to 217 atoms): 2,268 to 3,545 s each on 32 vCPUs (AMD EPYC, Intel Xeon).", "r²SCAN+rVV10 single point of a capacitor with spin in VASP, 3 runs (214 to 217 atoms): 3,879 to 5,756 s each on 32 vCPUs (AMD EPYC, Intel Xeon).", "TASK single point of a capacitor in VASP, 3 runs (214 to 217 atoms): 1,859 to 2,896 s each on 32 vCPUs (AMD EPYC, Intel Xeon).", "r²SCAN+rVV10 band edges and Berry phase of a crystal that repeats the film's middle in VASP, 3 runs (12 atoms): 82 to 154 s each on 32 vCPUs (AMD EPYC, Intel Xeon)."]}